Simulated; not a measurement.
{"formula": "PdPBr3", "space_group": "C2/m", "property": "effective masses", "method": {"name": "r²SCAN+rVV10 without spin–orbit coupling or phonons, as the bare bands' conductivity masses, averaged over each edge's carriers at 300 K", "program": "The DFT code and BoltzTraP2 26.3.1", "known_error": "In our tests against HSE06 with spin–orbit coupling, r²SCAN's mean masses were 8% off for the electrons of 12 semiconductors and 13% off for the holes of nine, which were mostly too light."}, "notes": ["A carrier's mass is the harmonic mean over directions.", "The distance to the next band is the least at one k-point, among the states within 0.1 eV of the edge.", "Coordinates of k are in the reciprocal axes of the conventional cell.", "The remaining notes are on the crystal's structure and ground state.", "In our tests on compounds of Rh, Ir, Pd, Pt or Au with oxygen or a halogen, the gap in r²SCAN+rVV10 was typically 30 to 50% narrower than HSE06's, which may itself be too wide."], "values": {"electron_mass_mₑ": 2.5, "electron_masses_by_direction_mₑ": {"along b": 1.7, "at 10° from the normal to the ab plane": 1.9, "at 10° from a": 14}, "electron_density_of_states_mass_mₑ": 4.8, "effective_density_of_conduction_states_at_300_K_per_cm3": 2.6e+20, "conduction_bottom_at": "near k = (0.05, 0.44, 0.45)", "distance_to_the_next_conduction_band_eV": 1.1, "hole_mass_mₑ": 2.2, "hole_masses_by_direction_mₑ": {"at 7° from the normal to the ab plane": 1.1, "along b": 3.1, "at 7° from a": 7.0}, "hole_density_of_states_mass_mₑ": 2.6, "effective_density_of_valence_states_at_300_K_per_cm3": 1.1e+20, "valence_top_at": "zone-boundary point k = (1, 0, −0.5)", "distance_to_the_next_valence_band_eV": 0.64}, "structure": {"cell": {"a": 10.491, "b": 7.16, "c": 9.003, "beta": 118.3}, "sites": [["Pd", "4g", 0, 0.2491, 0], ["P", "4i", 0.0146, 0, 0.1558], ["Br", "4i", 0.146, 0, 0.7522], ["Br", "4i", 0.2249, 0, 0.3881], ["Br", "4i", 0.4928, 0, 0.1961]], "relaxed_in": "r²SCAN+rVV10", "starting_structure": "a calculated one from the Alexandria database"}, "ground_state": {"method": "r²SCAN+rVV10", "program": "dft", "energy_above_hull_meV_per_atom": 0, "magnetic_order": "none"}, "notes_on_the_results": {"notes": ["The remaining notes are on the crystal's structure and ground state.", "The crystal's relaxation began in space group P-1 with 10 atoms in the primitive cell, and ended within 0.03 Å of the higher symmetry of space group C2/m."]}, "run_times": {"this_property": ["r²SCAN+rVV10 single point with band energies, 5 runs (10 atoms, 48 k-points): from 8 s (bands at 99 k-points) to 23 s (bands at 320 k-points) on 16 vCPUs (Intel Xeon), summing to 78 s.", "r²SCAN+rVV10 single point with band energies (10 atoms, 48 k-points, bands at 1 k-point): 12 s on 4 vCPUs (Intel Xeon).", "BoltzTraP2, band interpolation and Boltzmann transport (10 atoms, 2 bands, 613 irreducible k-points): 7 s on 4 vCPUs (Intel Xeon).", "Together these used 22 vCPU-minutes."]}}